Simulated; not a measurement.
{"formula": "ScVO4", "space_group": "I4_1/a", "property": "point defect", "of": {"defect": "interstitial H"}, "method": {"name": "DD-RSH-CAM supercell at one k-point, with the atoms held where r²SCAN left them after a search in PBEsol, and corrected for its size", "program": "VASP 6.6.1, with our DFT code for the band gap and the permittivities, and pydefect 0.10.1 for the correction", "known_error": "This sort of defect wasn't checked systematically, but donors' levels deeper than 0.1 eV were 0.4 eV from measured ones on average, and anion vacancies' 0.2 eV."}, "notes": ["Charges from +1 to −1 were calculated, in a supercell of 96 atoms whose images lie 9.7 Å apart. There, at one mean-value k-point, away from Γ, VASP relaxed ten defect structures with PBEsol, and then, with r²SCAN, the best at each charge that the defect held. A relaxation stops, often at its first step in the second functional, once it is predicted to gain under 4 meV more in the first or 8 meV in the second, and that gain is counted. One that runs out of steps may have up to 50 meV left. The size correction (after Kumagai and Oba) uses a static permittivity of 16 to 25 by axis.", "VASP then ran DD-RSH-CAM on three of the defect's structures and on the perfect cell, with the atoms held. Those are the states that were stable in r²SCAN or might become so, and the hybrid hasn't tested any other charge. The valence-band top is the perfect cell's highest level, moved by r²SCAN's step from its k-point to the true top, and the gap of 4.9 eV is DD-RSH-CAM's by our DFT code. DD-RSH-CAM's share of exact exchange falls from 100% at short range to 18% at long range, which is the inverse of the crystal's electronic permittivity, and is half way between at 0.3 Å. Where a band edge is made of d levels whose shell isn't full, DD-RSH-CAM's gap can be far too wide: by 1 to 3 eV in the monoxides from MnO to NiO (Liu et al., 2020, J. Phys.: Condens. Matter 32, 015502). In our tests it is 0.7 eV too wide in TiO₂, whose shell is empty, and in LiCoO₂, whose cobalt has no moment, it is 6.5 eV where HSE06 gives 4.2.", "Only its likeliest places were calculated, so a lower one may have been missed. Only the nearest neighbours are listed, so longer bonds may be left out.", "The remaining notes are on the crystal's structure and ground state.", "In our tests on thirteen oxides of pentavalent V, the gap in r²SCAN was from 13% narrower than the measured one to 30% wider, and more often wider."], "caution": "Some of these results are doubtful; see the notes after them.", "structure": {"origin_choice": 2, "cell": {"a": 4.851, "c": 10.621}, "sites": [["Sc", "4a", 0, 0.25, 0.125], ["V", "4b", 0, 0.25, 0.625], ["O", "16f", 0.1617, 0.0111, 0.2928]], "relaxed_in": "r²SCAN", "starting_structure": "a calculated one from the Open Quantum Materials Database"}, "values": {"host_band_gap_eV": 4.91, "stable_charges": [1, 0], "transition_levels": [{"charges": "+1/0", "above_valence_band_eV": 2.35, "below_conduction_band_eV": 2.56}]}, "ground_state": {"method": "r²SCAN", "program": "our DFT code", "energy_above_hull_meV_per_atom": 24, "magnetic_order": "none"}, "notes_on_the_results": {"notes": ["As the Fermi level rises through the gap, the defect's charge goes from +1 to 0. (+1/0) lies 2.35 eV above the valence-band top and 2.56 eV below the conduction-band bottom. No negative state was found to be stable in the gap.", "Counting from the valence-band top, the study from r²SCAN's energies, in HSE06's gap of 4.0 eV, has (+1/0) at 2.78 eV. That puts (+1/0) 1.19 eV below HSE06's conduction-band bottom.", "At a charge of +1, it has 1 O at 1.05 Å. At a charge of 0, with one unpaired electron and 88% of the atoms' spin on one V, it has 1 O at 1.00 Å.", "At a charge of 0, DD-RSH-CAM leaves a force of 0.9 eV/Å, net of any in the perfect cell, on an atom, so that state might gain up to some tenths of an eV by relaxing.", "The remaining notes are on the crystal's structure and ground state.", "The crystal lies 24 meV per atom above another structure of this formula, a measured one (COD 4501809) in space group I4_1/amd."]}, "run_times": {"this_property": ["Our DFT code, r²SCAN DFPT permittivity and Born charges with their ground state (12 atoms, 128 k-points, further k-points of its own for the field's response): 7 s on 16 vCPUs (AMD EPYC).", "Our DFT code, RPA@r²SCAN dielectric matrix at one q-point with its ground state (12 atoms, 9 k-points, 1,122 empty bands, 150 eV screening cutoff): 15 s on 16 vCPUs (AMD EPYC).", "Our DFT code, DD-RSH-CAM single point (12 atoms, 75 k-points): 19 s on 16 vCPUs (AMD EPYC).", "Our DFT code, DD-RSH-CAM's screened stand-in single point with band energies (12 atoms, 75 k-points, bands at 1 k-point): 40 s on 16 vCPUs (AMD EPYC).", "Our DFT code, r²SCAN single point (12 atoms, 75 k-points): 4 s on 4 vCPUs (AMD EPYC).", "Our DFT code, HSE06 single point with band energies (12 atoms, 75 k-points, bands at 1 k-point): 24 s on 16 vCPUs (AMD EPYC).", "Our DFT code, r²SCAN single point with band energies (12 atoms, 147 k-points, bands at 4 k-points): 6 s on 4 vCPUs (AMD EPYC).", "Our DFT code, r²SCAN DFPT Γ-point phonons, permittivity and Born charges with their ground state (12 atoms, 128 k-points, further k-points of its own for the field's response): 15 s on 16 vCPUs (AMD EPYC).", "pydefect, finite-size charge corrections, 12 runs: 2 to 4 s each on 4 vCPUs, summing to 31 s.", "Its runs, timed or not, include those on the perfect crystal, and the semilocal search for the defect's structures."]}}